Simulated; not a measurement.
{"material": "amorphous SiO₂/largely crystalline HfO₂ with an oxide layer of 75% Be and 25% Ga", "family": "dipole layers between amorphous silica and largely crystalline hafnia", "design": {"dopant": "Ga", "codopant": "Be", "share": 75}, "added_cations_1e14_per_cm2": {"Be": 5.44, "Ga": 1.81}, "method": "Learned potentials made this structure. NEP89 quenched the two films, and PET-MAD relaxed them, and then, with every mass set to 25 u, melted the middle of the stack at 5000 K, held it at 3200 K for 4.5 ps, cooled it to 1400 K in 9 ps and then to 100 K, and relaxed it. r²SCAN at 500 eV (PAW, Γ point, dipole correction) then relaxed it for up to 12 steps, towards 0.12 eV/Å. Atoms tagged 0 stayed where the potentials put them, and those tagged 2 moved as one body. The undoped stacks' and crystalline oxides' values were calculated beforehand in the DFT code, with the same PAW files. A threshold shift is the vacuum step of a blank, which is the same stack with a layer of HfO₂, less this stack's.", "check_against_measurements": "This method missed its check: for six elements, differences between mean shifts were 0.32 V off, where 0.25 was allowed and predicting no change gives 0.44. That supports a large change's direction, and not its size. The other quantities are unchecked. No measured shift was compared for Be. No measured shift was compared for Ga.", "limits": "There is no silicon channel, gate metal or fixed charge, and the layer was put at the interface by hand. The potentials have no explicit long-range electrostatics. PET-MAD's energies favour large dipoles more than r²SCAN's do, so it probably exaggerates differences between layers. The slab's free faces can set its gap. The melt's height is fixed by an assumed volume for each oxide, which the added thickness mostly repeats.", "note": "This is one small glass. Its step scatters from glass to glass by 0.6 to 1.2 V, depending on the layer, so only the mean of many is a prediction. A state's shares are as the DFT code divides it among the atoms, and another division would give other shares.", "zero_of_the_shifts": "The blank only adds HfO₂ to HfO₂, which should shift nothing, yet its vacuum step lies 0.26 ± 0.05 V from that of the stack with no layer, for an unknown cause. So the zero of these shifts is unsure by about that much, and those from the blank were mostly more negative than the measured ones.", "threshold_shift_of_all_cells_V": {"mean": 0.144, "standard_error": 0.078, "cells": 127, "mean_from_the_stack_with_no_layer": 0.412}, "r2SCAN": {"vacuum_step_hafnia_less_silica_eV": -3.137, "slab_gap_eV": 2.955, "highest_filled_state_shares": {"Si": 0.03, "O": 0.94, "Hf": 0.0, "Be": 0.02, "Ga": 0.0}, "lowest_empty_state_shares": {"Si": 0.0, "O": 0.39, "Hf": 0.61, "Be": 0.0, "Ga": 0.0}, "threshold_shift_V": 1.359, "largest_force_left_eV_per_angstrom": 0.085, "dopants": {"Be": {"effective_coordination_number": 2.98, "oxygen_bond_angstrom": 1.549, "share_of_its_oxygens_on_Si": 0.56, "share_of_its_oxygens_on_Hf": 0.44}, "Ga": {"effective_coordination_number": 3.78, "oxygen_bond_angstrom": 1.842, "share_of_its_oxygens_on_Si": 0.25, "share_of_its_oxygens_on_Hf": 0.75}}, "Si_O_Si_bridges": 42, "oxygens_on_one_Si": 12, "O_O_bonds": 0}, "structure_from_the_learned_potentials": {"cell_angstrom": [10.5, 10.5, 28.0], "elements": "Si O O Si O O O O O O O O O O Si O O O O Si O Si O Si O O O Si O O Si O Si Si O O O O O Si O O Si Si Si Si Si O O O O O O Si Si O O O Si Si Si Si O O O O O O Si Si O O O O O Hf O O Hf Hf O O O Hf Hf O Hf O Hf O O Hf O O O O O O O O O O Hf Hf O Hf O Hf Hf Hf O O Hf O O O O O O O O Hf O O O O O O Hf O O Hf O Hf Hf O Hf O Hf Hf Hf O O O O O O Be O O Be O Be O Ga O O Be Ga Be Be", "tags": "01100000110010110111111101010010011001101110101111100110110000110000011012222112121222122211122222122121112111112111221112112121122211112221212211111111111111111", "positions_angstrom": [[5.218, 5.362, 8.046], [1.552, 5.119, 11.842], [8.242, 3.727, 9.414], [4.324, 3.213, 6.157], [1.137, 1.319, 5.973], [6.629, 0.207, 6.176], [0.399, 10.289, 8.127], [4.559, 6.758, 7.487], [2.983, 3.932, 10.138], [4.63, 2.919, 15.461], [2.836, 3.386, 5.515], [2.194, 7.564, 6.703], [0.865, 8.008, 9.908], [7.838, 1.337, 8.293], [1.646, 3.291, 9.425], [9.248, 6.124, 10.104], [4.456, 1.588, 6.286], [9.156, 8.767, 10.045], [4.397, 8.44, 13.149], [0.02, 1.6, 11.473], [5.66, 5.536, 9.611], [3.974, 10.167, 9.305], [5.673, 2.202, 13.247], [6.887, 5.685, 13.888], [0.028, 6.51, 5.555], [0.371, 0.104, 11.894], [10.154, 7.907, 7.708], [0.962, 6.14, 12.942], [5.563, 3.87, 5.281], [4.366, 4.037, 7.58], [4.222, 2.603, 13.854], [4.326, 9.26, 6.335], [7.028, 4.199, 5.983], [9.41, 4.823, 9.157], [10.379, 7.182, 12.234], [3.38, 8.829, 8.699], [7.637, 2.713, 6.191], [4.283, 9.588, 10.765], [7.416, 1.472, 15.245], [1.472, 2.885, 6.252], [4.088, 5.883, 11.558], [6.027, 7.694, 11.244], [5.244, 8.984, 11.878], [0.607, 7.782, 6.385], [3.082, 4.637, 11.646], [0.201, 0.11, 6.506], [10.006, 7.445, 10.677], [6.583, 5.368, 12.277], [3.04, 1.524, 14.107], [8.201, 6.599, 14.087], [6.15, 10.31, 12.23], [1.792, 2.91, 7.843], [9.182, 0.542, 6.194], [5.644, 6.109, 11.153], [7.992, 2.134, 9.709], [9.522, 5.233, 7.604], [6.738, 1.931, 10.719], [1.394, 2.136, 10.632], [10.381, 8.952, 8.94], [7.81, 1.194, 6.691], [5.103, 0.162, 6.728], [3.623, 8.076, 7.274], [0.337, 4.188, 9.543], [9.334, 1.566, 10.388], [5.194, 0.178, 8.335], [0.514, 9.245, 5.671], [6.644, 5.122, 7.278], [0.252, 3.848, 5.779], [9.777, 5.136, 6.017], [5.698, 1.352, 11.842], [3.53, 3.794, 12.978], [8.309, 4.967, 5.295], [10.302, 2.716, 15.241], [5.402, 8.514, 20.894], [5.403, 5.796, 20.71], [1.905, 7.05, 22.291], [1.904, 5.796, 20.71], [5.074, 10.24, 16.877], [9.053, 5.977, 18.55], [5.4, 1.794, 22.283], [7.143, 9.881, 18.984], [3.65, 0.501, 22.648], [3.555, 9.812, 19.046], [7.151, 9.632, 21.18], [0.152, 4.387, 21.197], [1.899, 3.27, 20.901], [3.951, 8.653, 17.193], [7.149, 2.942, 22.717], [8.899, 1.795, 22.286], [8.902, 3.273, 20.904], [6.728, 1.914, 18.218], [3.578, 3.36, 17.214], [9.527, 5.215, 16.741], [7.151, 8.196, 22.714], [1.895, 0.546, 20.696], [8.906, 5.801, 20.716], [8.899, 0.548, 20.697], [1.904, 8.517, 20.893], [10.402, 7.749, 15.68], [0.15, 2.941, 22.719], [5.4, 0.544, 20.696], [5.375, 4.391, 17.239], [3.652, 4.384, 21.19], [1.834, 0.649, 18.557], [0.115, 4.606, 19.046], [5.326, 5.851, 18.573], [3.654, 8.198, 22.712], [1.875, 5.843, 18.634], [6.831, 3.069, 16.178], [0.142, 3.362, 17.151], [0.389, 7.158, 18.47], [3.617, 4.574, 19.071], [5.403, 7.048, 22.292], [8.482, 7.833, 17.895], [3.452, 6.969, 18.252], [3.709, 1.878, 18.548], [7.149, 0.5, 22.652], [3.655, 5.753, 22.665], [1.897, 1.943, 16.797], [9.224, 0.063, 16.931], [1.933, 4.559, 17.04], [3.653, 9.633, 21.176], [7.227, 5.194, 18.99], [3.668, 8.071, 15.384], [7.153, 5.753, 22.67], [4.17, 1.594, 11.423], [8.903, 8.519, 20.902], [0.257, 9.862, 19.066], [8.675, 1.133, 18.531], [5.402, 3.269, 20.898], [0.16, 5.754, 22.673], [1.899, 1.794, 22.284], [10.248, 2.645, 12.649], [5.326, 0.604, 18.593], [10.276, 8.759, 17.296], [0.121, 5.114, 13.982], [0.154, 9.635, 21.178], [0.147, 0.5, 22.653], [8.905, 7.052, 22.298], [1.822, 0.471, 15.167], [7.152, 4.387, 21.195], [1.88, 9.766, 16.925], [3.65, 2.942, 22.714], [0.157, 8.198, 22.712], [0.136, 1.912, 18.645], [8.684, 2.822, 17.308], [2.896, 0.813, 9.32], [4.767, 7.566, 14.378], [1.932, 9.507, 13.835], [5.811, 7.719, 17.865], [0.582, 9.919, 13.188], [2.11, 6.906, 13.671], [7.114, 8.52, 18.156], [10.438, 0.139, 14.494], [9.582, 6.222, 15.147], [5.635, 6.406, 14.567], [7.218, 4.323, 14.765], [2.815, 8.24, 13.912], [9.142, 1.144, 15.258], [10.399, 3.503, 13.858], [2.901, 1.454, 10.656]]}, "structure_after_r2SCAN": {"cell_angstrom": [10.5, 10.5, 28.0], "elements": "Si O O Si O O O O O O O O O O Si O O O O Si O Si O Si O O O Si O O Si O Si Si O O O O O Si O O Si Si Si Si Si O O O O O O Si Si O O O Si Si Si Si O O O O O O Si Si O O O O O Hf O O Hf Hf O O O Hf Hf O Hf O Hf O O Hf O O O O O O O O O O Hf Hf O Hf O Hf Hf Hf O O Hf O O O O O O O O Hf O O O O O O Hf O O Hf O Hf Hf O Hf O Hf Hf Hf O O O O O O Be O O Be O Be O Ga O O Be Ga Be Be", "tags": "01100000110010110111111101010010011001101110101111100110110000110000011012222112121222122211122222122121112111112111221112112121122211112221212211111111111111111", "positions_angstrom": [[5.218, 5.362, 8.046], [1.525, 5.38, 11.791], [8.208, 3.788, 9.385], [4.324, 3.213, 6.157], [1.137, 1.319, 5.973], [6.629, 0.207, 6.176], [0.399, 10.289, 8.127], [4.559, 6.758, 7.487], [2.942, 4.183, 10.036], [4.584, 3.305, 15.318], [2.836, 3.386, 5.515], [2.194, 7.564, 6.703], [0.832, 8.017, 9.933], [7.838, 1.337, 8.293], [1.646, 3.422, 9.375], [9.203, 6.165, 10.133], [4.456, 1.588, 6.286], [9.123, 8.823, 10.012], [4.363, 8.615, 13.128], [0.054, 1.784, 11.409], [5.674, 5.601, 9.598], [3.934, 10.201, 9.263], [5.655, 2.415, 13.157], [6.814, 5.957, 13.787], [0.028, 6.51, 5.555], [0.422, 0.298, 11.855], [10.154, 7.907, 7.708], [0.936, 6.392, 12.89], [5.563, 3.87, 5.281], [4.366, 4.037, 7.58], [4.215, 2.9, 13.713], [4.326, 9.26, 6.335], [7.028, 4.199, 5.983], [9.381, 4.879, 9.155], [10.282, 7.38, 12.246], [3.38, 8.829, 8.699], [7.637, 2.713, 6.191], [4.189, 9.72, 10.773], [7.331, 1.846, 15.184], [1.472, 2.885, 6.252], [4.023, 6.181, 11.42], [6.01, 7.884, 11.181], [5.202, 9.144, 11.844], [0.607, 7.782, 6.385], [3.047, 4.913, 11.512], [0.201, 0.11, 6.506], [9.932, 7.513, 10.672], [6.508, 5.566, 12.214], [3.01, 1.854, 13.979], [8.03, 7.007, 13.961], [6.093, 10.47, 12.206], [1.792, 2.91, 7.843], [9.182, 0.542, 6.194], [5.604, 6.305, 11.068], [7.996, 2.194, 9.663], [9.522, 5.233, 7.604], [6.744, 2.02, 10.676], [1.45, 2.288, 10.602], [10.381, 8.952, 8.94], [7.81, 1.194, 6.691], [5.103, 0.162, 6.728], [3.623, 8.076, 7.274], [0.313, 4.263, 9.548], [9.358, 1.682, 10.348], [5.194, 0.178, 8.335], [0.514, 9.245, 5.671], [6.644, 5.122, 7.278], [0.252, 3.848, 5.779], [9.777, 5.136, 6.017], [5.667, 1.508, 11.777], [3.558, 4.084, 12.824], [8.309, 4.967, 5.295], [10.193, 3.051, 15.117], [5.294, 9.055, 20.727], [5.295, 6.336, 20.543], [1.797, 7.59, 22.124], [1.796, 6.337, 20.543], [4.928, 10.721, 16.706], [8.951, 6.467, 18.367], [5.292, 2.335, 22.116], [7.03, 10.36, 18.822], [3.542, 1.042, 22.481], [3.458, 10.324, 18.904], [7.043, 10.172, 21.013], [0.044, 4.928, 21.03], [1.791, 3.81, 20.734], [3.85, 9.11, 17.071], [7.04, 3.482, 22.55], [8.791, 2.335, 22.118], [8.794, 3.813, 20.737], [6.636, 2.386, 18.077], [3.492, 3.837, 17.025], [9.435, 5.678, 16.581], [7.043, 8.736, 22.546], [1.787, 1.086, 20.529], [8.798, 6.341, 20.549], [8.79, 1.088, 20.53], [1.796, 9.057, 20.726], [10.249, 8.174, 15.5], [0.042, 3.481, 22.552], [5.292, 1.084, 20.528], [5.287, 4.852, 17.084], [3.544, 4.925, 21.023], [1.739, 1.139, 18.389], [0.019, 5.119, 18.893], [5.228, 6.328, 18.401], [3.545, 8.738, 22.545], [1.78, 6.323, 18.461], [6.751, 3.461, 16.065], [0.045, 3.833, 16.971], [0.307, 7.649, 18.27], [3.517, 5.065, 18.901], [5.295, 7.588, 22.125], [8.39, 8.324, 17.745], [3.359, 7.481, 18.2], [3.628, 2.379, 18.38], [7.04, 1.04, 22.485], [3.547, 6.293, 22.498], [1.824, 2.392, 16.633], [9.148, 0.529, 16.791], [1.837, 5.028, 16.879], [3.545, 10.173, 21.009], [7.125, 5.686, 18.843], [3.618, 8.3, 15.356], [7.045, 6.294, 22.503], [4.147, 1.763, 11.351], [8.795, 9.059, 20.735], [0.128, 10.383, 18.9], [8.615, 1.61, 18.376], [5.294, 3.809, 20.731], [0.052, 6.294, 22.506], [1.79, 2.335, 22.117], [10.266, 2.87, 12.556], [5.225, 1.088, 18.418], [10.197, 9.218, 17.093], [0.042, 5.398, 13.915], [0.046, 10.175, 21.011], [0.039, 1.04, 22.486], [8.797, 7.592, 22.131], [1.724, 0.903, 15.032], [7.044, 4.927, 21.028], [1.79, 10.208, 16.792], [3.542, 3.482, 22.546], [0.049, 8.738, 22.545], [0.067, 2.422, 18.485], [8.599, 3.313, 17.205], [2.856, 0.844, 9.268], [4.675, 7.721, 14.347], [1.914, 9.813, 13.87], [5.721, 8.205, 17.717], [0.555, 10.147, 13.168], [2.047, 7.194, 13.633], [7.025, 9.009, 17.986], [10.351, 0.45, 14.396], [9.466, 6.631, 14.944], [5.509, 6.531, 14.51], [7.3, 4.638, 14.642], [2.781, 8.523, 13.866], [9.047, 1.497, 15.081], [10.311, 3.801, 13.721], [2.891, 1.512, 10.587]]}, "run_times": ["melt and quench of 2 cells with the learned potential PET-MAD, 64 runs (161 atoms): 1,880 to 5,848 s each on 4 vCPUs (AMD EPYC, Intel Xeon).", "r²SCAN relaxation, 127 runs (161 atoms): 128 to 845 s each on 16 vCPUs (AMD EPYC, Intel Xeon).", "HSE06 single point, 4 runs (161 atoms): 317 to 617 s each on 16 vCPUs (AMD EPYC)."]}